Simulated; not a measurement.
{"formula": "CsAgHgS2", "space_group": "Cmme", "property": "Bader charges", "method": {"name": "r²SCAN+rVV10, with Bader's analysis of the density", "program": "our DFT code", "known_error": "In our tests on over 100 crystals, our DFT code's and VASP's mean charges of an element differed by 0.01 e in the median, and by about 0.3 e at most, in perchlorates, where our DFT code's match a calculation with all the electrons."}, "notes": ["A Bader charge is not an oxidation state: in a salt it's usually smaller, and in an alloy it also counts how the atoms share the space.", "Our own script averages the atoms' charges, and gives any maximum of the density on a bond between two like atoms of a non-metal or metalloid to those atoms.", "The values leave out spin–orbit coupling.", "The remaining notes are on the crystal's structure and ground state.", "r²SCAN+rVV10 puts Cu's and Ag's filled d levels too high, so such a compound's gap is typically 0.6 to 1.1 eV too narrow, and can close."], "values": {"mean_charges_e": {"Cs": 0.82, "Ag": 0.27, "Hg": 0.5, "S": -0.8}, "mean_basin_volumes_Å3": {"Cs": 36.8, "Ag": 23.2, "Hg": 22.3, "S": 28.4}}, "structure": {"cell": {"a": 6.406, "b": 13.988, "c": 6.214}, "sites": [["Cs", "4g", 0, 0.25, 0.2394], ["Ag", "4c", 0, 0, 0], ["Hg", "4b", 0.25, 0, 0.5], ["S", "8m", 0, 0.1128, 0.7172]], "relaxed_in": "r²SCAN+rVV10", "starting_structure": "a calculated one, made by putting other elements into a structure from the Materials Project or the Crystallography Open Database and relaxing it with the learned potential PET-OMat"}, "ground_state": {"method": "r²SCAN+rVV10", "program": "our DFT code", "energy_above_hull_meV_per_atom": 33, "magnetic_order": "none"}, "notes_on_the_results": {"notes": ["The remaining notes are on the crystal's structure and ground state.", "The crystal lies 33 meV per atom above another structure of this formula, one from Alexandria in space group Cmme too but with its atoms arranged differently."]}, "run_times": {"this_property": ["Our DFT code, r²SCAN+rVV10 single point with Bader charges (10 atoms, 144 k-points): 24 s on 4 vCPUs (Intel Xeon)."]}}